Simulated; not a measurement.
{"formula": "AgCrO3F", "space_group": "C2/m", "property": "infrared spectrum", "method": {"name": "r²SCAN, from the harmonic vibrations at Γ and the Born charges", "program": "dft", "known_error": "In our tests of r²SCAN on 200 measured infrared and Raman lines of 41 crystals, half of the frequencies were within 1.6% and nine in ten within 7%, soft ones worst, but no intensity was compared with a measurement."}, "notes": ["By symmetry, the optical modes are 10Ag + 8Bg, seen in Raman spectra alone; and 6Au + 9Bu, seen in infrared spectra alone.", "Only a few kinds of bond are examined in naming a mode's motion, so it may also stretch others.", "The lines are at their harmonic, transverse frequencies. Stability away from Γ wasn't calculated. Intensities are areas, averaged over directions and for a mole of the formula as it's written. A relative one has the largest as 100, and is null where symmetry forbids the line. Brackets give the direction of the field that is absorbed. Only the main shares of the kinetic energy are given.", "The remaining notes are on the crystal's structure and ground state.", "The gap in r²SCAN is typically 20 to 30% too narrow, by our tests."], "caution": "Some of these results are doubtful; see the notes after them.", "values": {"infrared_active_lines": 15, "strongest_line_cm-1": 922, "its_intensity_km_per_mol": 573, "total_intensity_km_per_mol": 1907, "highest_polar_longitudinal_frequency_cm-1": 1018, "lines": [{"frequency_cm-1": 43, "symmetry": "Bg", "relative_intensity": null, "raman_active": true, "kinetic_energy": "Ag 84%"}, {"frequency_cm-1": 57, "symmetry": "Au (∥ b)", "relative_intensity": 3, "raman_active": false, "kinetic_energy": "Ag 40%, O 37%"}, {"frequency_cm-1": 62, "symmetry": "Ag", "relative_intensity": null, "raman_active": true, "kinetic_energy": "Ag 76%"}, {"frequency_cm-1": 66, "symmetry": "Bg", "relative_intensity": null, "raman_active": true, "kinetic_energy": "O 53%, Ag 37%"}, {"frequency_cm-1": 77, "symmetry": "Bu (⊥ b)", "relative_intensity": 4, "raman_active": false, "kinetic_energy": "O 47%, Ag 35%"}, {"frequency_cm-1": 86, "symmetry": "Ag", "relative_intensity": null, "raman_active": true, "kinetic_energy": "O 63%, F 25%"}, {"frequency_cm-1": 87, "symmetry": "Bg", "relative_intensity": null, "raman_active": true, "kinetic_energy": "Ag 41%, Cr 27%, O 25%"}, {"frequency_cm-1": 111, "symmetry": "Bu (⊥ b)", "relative_intensity": 3, "raman_active": false, "kinetic_energy": "F 50%, O 28%, Ag 18%"}, {"frequency_cm-1": 117, "symmetry": "Ag", "relative_intensity": null, "raman_active": true, "kinetic_energy": "Cr 42%, O 34%, F 21%"}, {"frequency_cm-1": 120, "symmetry": "Bg", "relative_intensity": null, "raman_active": true, "kinetic_energy": "O 78%"}, {"frequency_cm-1": 133, "symmetry": "Au (∥ b)", "relative_intensity": 1, "raman_active": false, "kinetic_energy": "O 70%, F 17%"}, {"frequency_cm-1": 133, "symmetry": "Ag", "relative_intensity": null, "raman_active": true, "kinetic_energy": "F 41%, Cr 25%, Ag 18%"}, {"frequency_cm-1": 160, "symmetry": "Bu (⊥ b)", "relative_intensity": 2, "raman_active": false, "kinetic_energy": "Ag 48%, F 20%, Cr 17%"}, {"frequency_cm-1": 164, "symmetry": "Bg", "relative_intensity": null, "raman_active": true, "kinetic_energy": "F 56%, Ag 27%"}, {"frequency_cm-1": 179, "symmetry": "Au (∥ b)", "relative_intensity": 0, "raman_active": false, "kinetic_energy": "O 57%, F 38%"}, {"frequency_cm-1": 271, "symmetry": "Bu (⊥ b)", "relative_intensity": 0, "raman_active": false, "kinetic_energy": "O 49%, F 26%, Cr 22%"}, {"frequency_cm-1": 272, "symmetry": "Ag", "relative_intensity": null, "raman_active": true, "kinetic_energy": "O 60%, F 25%"}, {"frequency_cm-1": 283, "symmetry": "Au (∥ b)", "relative_intensity": 0, "raman_active": false, "kinetic_energy": "O 60%, F 27%"}, {"frequency_cm-1": 300, "symmetry": "Bg", "relative_intensity": null, "raman_active": true, "kinetic_energy": "O 73%, F 18%"}, {"frequency_cm-1": 346, "symmetry": "Bu (⊥ b)", "relative_intensity": 4, "raman_active": false, "kinetic_energy": "O 66%, Cr 21%"}, {"frequency_cm-1": 356, "symmetry": "Ag", "relative_intensity": null, "raman_active": true, "kinetic_energy": "O 71%, Cr 18%"}, {"frequency_cm-1": 364, "symmetry": "Bu (⊥ b)", "relative_intensity": 0, "raman_active": false, "kinetic_energy": "O 93%"}, {"frequency_cm-1": 384, "symmetry": "Ag", "relative_intensity": null, "raman_active": true, "kinetic_energy": "O 91%"}, {"frequency_cm-1": 395, "symmetry": "Au (∥ b)", "relative_intensity": 2, "raman_active": false, "kinetic_energy": "O 86%"}, {"frequency_cm-1": 398, "symmetry": "Bg", "relative_intensity": null, "raman_active": true, "kinetic_energy": "O 80%, Cr 17%"}, {"frequency_cm-1": 669, "symmetry": "Ag", "relative_intensity": null, "raman_active": true, "kinetic_energy": "F 70%, Cr 26%"}, {"frequency_cm-1": 670, "symmetry": "Bu (⊥ b)", "relative_intensity": 61, "raman_active": false, "kinetic_energy": "F 70%, Cr 25%"}, {"frequency_cm-1": 922, "symmetry": "Bu (⊥ b)", "relative_intensity": 100, "raman_active": false, "kinetic_energy": "O 76%, Cr 24%", "motion": "stretches Cr–O"}, {"frequency_cm-1": 937, "symmetry": "Ag", "relative_intensity": null, "raman_active": true, "kinetic_energy": "O 86%", "motion": "stretches Cr–O"}, {"frequency_cm-1": 956, "symmetry": "Ag", "relative_intensity": null, "raman_active": true, "kinetic_energy": "O 69%, Cr 31%", "motion": "stretches Cr–O"}, {"frequency_cm-1": 963, "symmetry": "Bu (⊥ b)", "relative_intensity": 61, "raman_active": false, "kinetic_energy": "O 78%, Cr 22%", "motion": "stretches Cr–O"}, {"frequency_cm-1": 983, "symmetry": "Au (∥ b)", "relative_intensity": 89, "raman_active": false, "kinetic_energy": "O 68%, Cr 31%", "motion": "stretches Cr–O"}, {"frequency_cm-1": 986, "symmetry": "Bg", "relative_intensity": null, "raman_active": true, "kinetic_energy": "O 67%, Cr 33%", "motion": "stretches Cr–O"}]}, "structure": {"cell": {"a": 9.501, "b": 7.634, "c": 4.923, "beta": 98.61}, "sites": [["Ag", "4g", 0, 0.2331, 0], ["Cr", "4i", 0.2873, 0, 0.39], ["O", "4i", 0.1197, 0, 0.2633], ["O", "8j", 0.1378, 0.3269, 0.7064], ["F", "4i", 0.3155, 0, 0.7504]], "relaxed_in": "r²SCAN", "starting_structure": "a calculated one from the Open Quantum Materials Database"}, "ground_state": {"method": "r²SCAN", "program": "dft", "energy_above_hull_meV_per_atom": 18, "magnetic_order": "none"}, "notes_on_the_results": {"notes": ["The second strongest line, at 983 cm⁻¹, is 89% as strong as the strongest, so a small error could make them change places.", "The Born charges, as means over directions and each element's atoms, are 1.13 for Ag, 2.99 for Cr, −1.05 for O and −0.98 for F. A line's dipole needn't follow from the mean Born charges, since their principal values run from 0.82 to 1.33 for Ag, from −2.87 to −0.29 for O and from −2.20 to −0.34 for F.", "The remaining notes are on the crystal's structure and ground state.", "The crystal's relaxation moved far from the starting structure."]}, "run_times": {"this_property": ["r²SCAN DFPT Γ-point phonons, permittivity and Born charges with their ground state (12 atoms, 90 k-points, further k-points of its own for the field's response): 44 s on 16 vCPUs (Intel Xeon).", "r²SCAN DFPT Γ-point phonons with their ground state (12 atoms, 360 k-points): 2.1 min on 16 vCPUs (Intel Xeon).", "Together these used 45 vCPU-minutes."]}}